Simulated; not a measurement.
{"formula": "Ni4IrCu3", "space_group": "P2/c", "property": "plasma frequency and Fermi velocity", "method": {"name": "r²SCAN", "program": "The DFT code and BoltzTraP2 26.3.1", "known_error": "In our tests on 28 metals, its plasma frequencies missed the measured ones by 13% in the median and were mostly too high, most of all in the magnets Fe and FeSn, at 1.7 and 2.6 times the measured."}, "notes": ["BoltzTraP2 interpolated the bands from 6728 irreducible k-points. The sums over the Fermi surface are at 300 K, without spin–orbit coupling. The plasma frequency is Drude's, unscreened. All electrons are taken to have one mean free path λ, which isn't calculated. Correlations that make electrons heavier are left out.", "These are the figures of the magnetic order that is given, and can change much with that order.", "The remaining notes are on the crystal's structure and ground state.", "r²SCAN can give a metal moments that are too large, or that the real one lacks, and can choose the wrong order."], "structure": {"cell": {"a": 4.375, "b": 5.063, "c": 8.383, "beta": 100.18}, "sites": [["Ni", "2e", 0, 0.1303, 0.25], ["Ni", "2f", 0.5, 0.8803, 0.25], ["Ni", "4g", 0.2497, 0.118, 0.9969], ["Ir", "2e", 0, 0.6359, 0.25], ["Cu", "2f", 0.5, 0.3676, 0.25], ["Cu", "4g", 0.2542, 0.3728, 0.4996]], "relaxed_in": "r²SCAN", "starting_structure": "a calculated one from the Alexandria database"}, "values": {"plasma_frequency_eV": 3.74, "rms_fermi_velocity_1e5_m_per_s": 2.68, "resistivity_times_mean_free_path_1e-16_ohm_m2": 12.7, "lowest_plasma_frequency_eV": 3.43, "highest_plasma_frequency_eV": 4.15, "resistivity_times_mean_free_path_along_best_axis_1e-16_ohm_m2": 9.9, "resistivity_times_mean_free_path_along_worst_axis_1e-16_ohm_m2": 15.0, "spin_polarisation_of_current_percent": 57}, "ground_state": {"method": "r²SCAN", "program": "dft", "energy_above_hull_meV_per_atom": 69, "magnetic_order": "ferromagnetic"}, "notes_on_the_results": {"notes": ["The plasma frequency is 4.15 eV along b, 3.60 at 7° from [101] and 3.43 at 26° from a, with a root mean square of 3.74.", "The resistivity times λ is 9.90 × 10⁻¹⁶ Ω m² along b, 14.5 along [10−1] and 15.0 at 26° from the normal to the bc plane, with a harmonic mean of 12.7.", "The mean plasma frequency is 3.31 eV for the majority spin and 1.74 eV for the minority spin, which add in squares. In these sums the two spins have 0.19 and 0.67 states per eV and atom, with root-mean-square velocities of 5.08 and 1.41 × 10⁵ m/s. With one relaxation time, the current's spin polarisation is 57%, in favour of the majority spin."]}, "run_times": {"this_property": ["r²SCAN single point with band energies, 52 runs (16 atoms, 528 k-points, spin-polarised): from 82 s to 3.1 min (both of those: bands at 249 k-points) on 16 vCPUs (Intel Xeon), summing to 1.7 h.", "BoltzTraP2, band interpolation and Boltzmann transport, 4 runs (16 atoms, 26 bands): from 12 s (815 irreducible k-points) to 40 s (2,324 irreducible k-points) on 4 vCPUs (AMD EPYC), summing to 79 s.", "BoltzTraP2, band interpolation and Boltzmann transport (16 atoms, 26 bands, 6,728 irreducible k-points): 2.2 min on 32 vCPUs (AMD EPYC).", "Together these used 28 vCPU-hours."]}}